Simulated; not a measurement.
{"formula": "LaMgAg2", "space_group": "R-3m", "property": "plasma frequency and Fermi velocity", "method": {"name": "r²SCAN", "program": "The DFT code and BoltzTraP2 26.3.1", "known_error": "In our tests on 28 metals, its plasma frequencies missed the measured ones by 13% in the median and were mostly too high, most of all in the magnets Fe and FeSn, at 1.7 and 2.6 times the measured."}, "notes": ["BoltzTraP2 interpolated the bands from 627 irreducible k-points. The sums over the Fermi surface are at 300 K, without spin–orbit coupling. The plasma frequency is Drude's, unscreened. All electrons are taken to have one mean free path λ, which isn't calculated. Correlations that make electrons heavier are left out."], "caution": "The crystal's structure or ground state is in some doubt; see the notes after the results.", "values": {"plasma_frequency_eV": 4.96, "rms_fermi_velocity_1e5_m_per_s": 5.33, "resistivity_times_mean_free_path_1e-16_ohm_m2": 11.7, "lowest_plasma_frequency_eV": 3.51, "highest_plasma_frequency_eV": 5.54, "resistivity_times_mean_free_path_along_best_axis_1e-16_ohm_m2": 9.78, "resistivity_times_mean_free_path_along_worst_axis_1e-16_ohm_m2": 19.3}, "structure": {"cell": {"a": 4.845, "c": 14.206}, "sites": [["La", "3a", 0, 0, 0], ["Mg", "3b", 0, 0, 0.5], ["Ag", "6c", 0, 0, 0.2177]], "relaxed_in": "r²SCAN", "starting_structure": "a calculated one from the Alexandria database"}, "ground_state": {"method": "r²SCAN", "program": "dft", "energy_above_hull_meV_per_atom": 9, "magnetic_order": "none"}, "notes_on_the_results": {"notes": ["The plasma frequency is 5.54 eV in the ab plane and 3.51 along c, with a root mean square of 4.96. On their own k-mesh, these sums have 0.80 states per eV and atom at the Fermi level.", "The resistivity times λ is 9.78 × 10⁻¹⁶ Ω m² in the ab plane and 19.3 along c, with a harmonic mean of 11.7.", "The remaining notes are on the crystal's structure and ground state.", "Another structure of this formula, one built by analogy with a form of LaMgCu₂, in space group P6_3/mmc, lies 9 meV per atom below the crystal."]}, "run_times": {"this_property": ["r²SCAN single point with band energies, 4 runs (4 atoms, 448 k-points): from 10 s (bands at 94 k-points) to 15 s (bands at 320 k-points) on 4 vCPUs (AMD EPYC), summing to 53 s.", "r²SCAN single point with band energies (4 atoms, 448 k-points, bands at 627 k-points): 8 s on 16 vCPUs (AMD EPYC).", "BoltzTraP2, band interpolation and Boltzmann transport, 3 runs (4 atoms, 3 bands): from 6 s (94 irreducible k-points) to 7 s (627 irreducible k-points) on 4 vCPUs (AMD EPYC), summing to 19 s.", "Together these used 6.9 vCPU-minutes."]}}